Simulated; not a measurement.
{"formula": "MnSe", "space_group": "P6_3mc", "property": "core-level binding energy in X-ray photoemission", "of": {"line": "Se 3d5/2"}, "method": {"name": "HSE06 without the valence electrons' spin–orbit coupling, with a core electron taken out of one atom in a supercell of 32 atoms, and the valence electrons relaxed (ΔSCF)", "program": "dft", "known_error": "In our tests without moments, this calculation in HSE06 put 15 measured lines of elements past Ti too low by 0.4 to 2.8 eV, so only differences between one element's crystals should be set against measurements."}, "notes": ["The spins were started in the crystal's antiferromagnetic order.", "Counted from the valence band's top, an energy tells as much of that top as of the atom's charge, and a spectrum that is counted from the Fermi level would lie higher.", "The energies are the calculation's own, with no measured line to set their scale. In the supercell, the DFT code's search for a lower state of the electrons was off. Satellites, vibrations and surfaces are left out.", "The remaining notes are on the crystal's structure and ground state.", "r²SCAN can choose the wrong magnetic order, or give one to a crystal that really has none."], "caution": "The crystal's structure or ground state is in some doubt; see the notes after the results.", "values": {"binding_energy_from_the_valence_band_top_eV": 52.25, "counted_from": "the valence band's top"}, "structure": {"cell": {"a": 4.133, "c": 6.767}, "sites": [["Mn", "2b", "1/3", "2/3", 0], ["Se", "2b", "1/3", "2/3", 0.3746]], "relaxed_in": "r²SCAN", "starting_structure": "a measured one from the Crystallography Open Database"}, "ground_state": {"method": "r²SCAN", "program": "dft", "energy_above_hull_meV_per_atom": 0, "magnetic_order": "antiferromagnetic"}, "notes_on_the_results": {"notes": ["The same calculation in plain r²SCAN gives 53.78 eV. Part of that difference is the core's own, and alike in all of the element's crystals.", "The hole leaves the supercell charged. The DFT code adds 0.38 eV for its periodic images, with the electrons' permittivity of 5.8 to 6.0 that it gives in PBEsol+U.", "The remaining notes are on the crystal's structure and ground state.", "In its magnetic order, a distortion strains the crystal by up to 0.5%, which is averaged out in the structure that is given.", "Without a U, the gap in r²SCAN of a compound with moments on an open d shell can be several times too narrow."]}, "run_times": {"this_property": ["HSE06 single point (8 atoms, 36 k-points, spin-polarised): 20 s on 16 vCPUs (AMD EPYC).", "PBEsol+U DFPT permittivity and Born charges with their ground state (8 atoms, 90 k-points, further k-points of its own for the field's response, spin-polarised): 31 s on 16 vCPUs (AMD EPYC).", "pydefect, image-charge correction: 2 s on 4 vCPUs (AMD EPYC).", "HSE06 ΔSCF core-level binding energy from a ground state and a core-hole run (32 atoms, 9 k-points, spin-polarised): 18 min on 32 vCPUs (AMD EPYC).", "r²SCAN single point (8 atoms, 36 k-points, spin-polarised): 8 s on 4 vCPUs (AMD EPYC).", "r²SCAN ΔSCF core-level binding energy from a ground state and a core-hole run (32 atoms, 9 k-points, spin-polarised): 2.0 min on 16 vCPUs (AMD EPYC).", "Together these used 10 vCPU-hours."]}}